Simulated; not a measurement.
{"formula": "LaNiCu", "space_group": "Pmma", "property": "electric field gradients and quadrupole couplings", "method": {"name": "r²SCAN", "program": "our DFT code", "known_error": "In our tests on 74 crystals, 83 quadrupole couplings of various elements lay typically 10% from the measured ones, and within 25% four times in five, though small ones can be far off."}, "notes": ["The gradients are for atoms at rest. Vzz is the tensor's principal value of largest size. A coupling is the size of eQVzz/h, for the isotope's tabulated quadrupole moment Q (Stone, IAEA, INDC(NDS)-0833, 2021).", "The gradient at Ni is less sure than the known error says. In our repeats of gradients over 0.3 × 10²¹ V/m² that passed our other checks, our DFT code's and VASP's sizes differed by over a quarter at 17 of 48 sites of Ni and 12 of 44 of Ir, against 4% of all others."], "caution": "Some of these results are doubtful; see the notes after them.", "structure": {"cell": {"a": 4.138, "b": 3.94, "c": 7.315}, "sites": [["La", "2e", 0.25, 0, 0.2338], ["Ni", "2f", 0.25, 0.5, 0.9205], ["Cu", "2f", 0.25, 0.5, 0.5894]], "relaxed_in": "r²SCAN", "starting_structure": "a guess, made by putting other elements into another crystal's structure, and relaxing or resizing it with learned potentials"}, "values": {"sites": {"La": {"Vzz_1e21_V_per_m2": -3.46, "asymmetry": 0.01, "isotope": "139La", "quadrupole_coupling_size_MHz": 17.2, "highest_NQR_line_MHz": 3.69}, "Ni": {"Vzz_1e21_V_per_m2": 3.21, "asymmetry": 0.0, "isotope": "61Ni", "quadrupole_coupling_size_MHz": 12.6, "highest_NQR_line_MHz": 6.28}, "Cu": {"Vzz_1e21_V_per_m2": 5.22, "asymmetry": 0.5, "Vzz_axis": "along b", "isotope": "63Cu", "quadrupole_coupling_size_MHz": 27.8, "highest_NQR_line_MHz": 14.4}}}, "ground_state": {"method": "r²SCAN", "program": "our DFT code", "energy_above_hull_meV_per_atom": 6, "magnetic_order": "none"}, "notes_on_the_results": {"notes": ["By Löwdin's projections, Cu's d orbitals hold 9.74 electrons, and dxy + dx²−y² − (dxz + dyz)/2 − dz² is 0.00, with z along the axis of Vzz. These counts move charge from anions to cations, so they compare only between sites with like neighbours, and to about 0.03 electron. A positive imbalance makes Vzz more positive, but uneven p orbitals, which aren't counted, often outweigh it.", "At La and Ni, a coarser mesh of k-points may change the gradient by up to a quarter, or by 0.04 × 10²¹ V/m² where it is small."]}, "run_times": {"this_property": ["Our DFT code, r²SCAN single point with electric field gradients (6 atoms, 3,366 k-points): 25 s on 16 vCPUs (AMD EPYC).", "Our DFT code, r²SCAN single point with electric field gradients (6 atoms, 1,584 k-points): 51 s on 4 vCPUs (AMD EPYC).", "Our DFT code, r²SCAN single point (6 atoms, 720 k-points): 36 s on 4 vCPUs (AMD EPYC).", "Together these used 12 vCPU-minutes."]}}